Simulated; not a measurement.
{"formula": "PdPtAu6", "space_group": "P4/mmm", "property": "orbital make-up of the electronic states", "method": {"name": "r²SCAN, with Löwdin's projections of the states", "program": "our DFT code", "known_error": "In our tests on 61 crystals, our DFT code and VASP agreed within 0.05 eV on a centre and 1 point on a share nine times in ten, but another choice of orbitals often changes a share by 10 to 60% of itself, and typically moves a centre by 0.1 eV, or by 0.3 for an early metal's d and 0.7 for a metal's p."}, "notes": ["Our DFT code projects the states on free atoms' orbitals, made orthogonal by Löwdin's method, and our own script averages over energy, so counts and shares are approximate.", "A shell's centre is the mean energy of the middle 80% of its filled states, over all its element's atoms, and its marks are the means around their 10% and 90% points. Its count includes its share of the bonds, so a formally empty shell has one too.", "Energies are from the Fermi level, and states are counted down to −12 eV. A shell may have gaps between its marks, so its centre is a mean and needn't be a level. Weight in a distant band can pull a mark far out, and the centre too.", "Densities of states are of both spins, and are converged to about 5%, except beside narrow peaks and in dips. Those at the Fermi level are averaged over about 0.1 eV, so beside a steep edge they take in its tail.", "These states are calculated without spin–orbit coupling, which would split Au 5d and Pt 5d."], "caution": "Some of these results are doubtful; see the notes after them.", "structure": {"cell": {"a": 4.073, "c": 8.131}, "sites": [["Pd", "1a", 0, 0, 0], ["Pt", "1b", 0, 0, 0.5], ["Au", "1c", 0.5, 0.5, 0], ["Au", "1d", 0.5, 0.5, 0.5], ["Au", "4i", 0, 0.5, 0.2493]], "relaxed_in": "r²SCAN", "starting_structure": "a calculated one from the Alexandria database"}, "values": {"filled_shells": {"Pd 4d": {"electrons_per_atom": 9.5, "centre_eV": -2.01, "lower_mark_eV": -4.8, "upper_mark_eV": -0.8}, "Pt 5d": {"electrons_per_atom": 9.3, "centre_eV": -2.2, "lower_mark_eV": -5.4, "upper_mark_eV": -0.7}, "Au 5d": {"electrons_per_atom": 9.7, "centre_eV": -4.09, "lower_mark_eV": -6.1, "upper_mark_eV": -1.7}}, "states_at_the_fermi_level_per_eV_per_atom": 0.37, "mean_states_per_eV_per_atom_in_ranges_from_the_fermi_level": {"−1.5 to 0 eV": 1.18, "−0.3 to 0 eV": 0.4, "0 to 0.3 eV": 0.35, "0 to 1.5 eV": 0.25}, "shares_at_the_fermi_level_percent": {"Au 5d": 32, "Pt 5d": 11, "Pd 4d": 8, "the rest": 49}, "states_at_the_fermi_level_per_eV_per_atom_of_its_element": {"Pd 4d": 0.25, "Pt 5d": 0.33, "Au 5d": 0.15}}, "ground_state": {"method": "r²SCAN", "program": "our DFT code", "energy_above_hull_meV_per_atom": 23, "magnetic_order": "none"}, "notes_on_the_results": {"notes": ["Within 1.5 eV of the Fermi level the density of states, per eV and atom and averaged over about 0.1 eV, is highest (2.51) at the lower end of that range. Within 1.5 eV of the Fermi level it is lowest (0.16) at +0.90 eV.", "The rest of the states lies in shells that aren't named, such as most elements' outer s, or in no orbital, as between the atoms. At the Fermi level it is so large that the named shells are a poor description. Most metals' empty p shells aren't projected on, so their neighbours' counts and shares take in part of that weight."]}, "run_times": {"this_property": ["Our DFT code, r²SCAN single point with density of states (8 atoms, 405 k-points, 2,048-point k-mesh for the density of states): 15 s on 16 vCPUs (AMD EPYC)."]}}